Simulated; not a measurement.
{"material": "amorphous SiO₂/largely crystalline HfO₂ with an oxide layer of 50% Po and 50% Y, at 3.6×10¹⁴ cations/cm²", "family": "thinner and thicker dipole layers between amorphous silica and largely crystalline hafnia", "design": {"dopant": "Y", "codopant": "Po", "share": 50, "cations": 4}, "added_cations_1e14_per_cm2": {"Po": 1.81, "Y": 1.81}, "method": "Learned potentials made this structure. NEP89 quenched the two films, and PET-MAD relaxed them, and then, with every mass set to 25 u, melted the middle of the stack at 5000 K, held it at 3200 K for 4.5 ps, cooled it to 1400 K in 9 ps and then to 100 K, and relaxed it. r²SCAN at 500 eV (PAW, Γ point, dipole correction) then relaxed it for up to 12 steps, towards 0.12 eV/Å. Atoms tagged 0 stayed where the potentials put them, and those tagged 2 moved as one body. The undoped stacks' and crystalline oxides' values were calculated beforehand in the DFT code, with the same PAW files. A threshold shift is the vacuum step of a blank, which is the same stack with a layer of HfO₂, less this stack's. The blank's layer has as many cations as this one. What HSE06 adds to the blank is taken from a blank with eight. No cell was tested for whether bonds still join the silica to the hafnia.", "check_against_measurements": "At this dose the method failed its check. With La, Al and Y, mean shifts from the blank were 0.165 V off, where predicting no shift gives 0.166, though the three came out in the measured order. From the stack with no layer, which wasn't the check's zero, they were 0.05 V off. The measured values were interpolated or scaled from other doses, and the other elements and quantities are unchecked at this one. No measured shift was compared for Po. Measured with Y alone, in other stacks: −0.14 V for 0.1 nm of its oxide, and −0.22 V for 0.7 nm (Zheng et al., IEEE Transactions on Electron Devices, 2022).", "limits": "There is no silicon channel, gate metal or fixed charge, and the layer was put at the interface by hand. The potentials have no explicit long-range electrostatics. PET-MAD's energies favour large dipoles more than r²SCAN's do, so it probably exaggerates differences between layers. The slab's free faces can set its gap. The melt's height is fixed by an assumed volume for each oxide, which the added thickness mostly repeats.", "note": "This is one small glass. Its step scatters from glass to glass by 0.6 to 1.2 V, depending on the layer, so only the mean of many is a prediction. A state's shares are as the DFT code divides it among the atoms, and another division would give other shares.", "zero_of_the_shifts": "The blank only adds HfO₂ to HfO₂, which should shift nothing, yet its vacuum step lies 0.21 ± 0.05 V from that of the stack with no layer, for an unknown cause. So the zero of these shifts is unsure by about that much, and those from the blank were mostly more negative than the measured ones.", "threshold_shift_of_all_cells_V": {"mean": -0.517, "standard_error": 0.073, "cells": 127, "mean_from_the_stack_with_no_layer": -0.297}, "r2SCAN": {"vacuum_step_hafnia_less_silica_eV": -1.14, "slab_gap_eV": 4.072, "highest_filled_state_shares": {"O": 0.93, "Si": 0.0, "Hf": 0.04, "Po": 0.01, "Y": 0.02}, "lowest_empty_state_shares": {"O": 0.49, "Si": 0.02, "Hf": 0.21, "Po": 0.27, "Y": 0.02}, "threshold_shift_V": -0.592, "largest_force_left_eV_per_angstrom": 0.099, "dopants": {"Po": {"effective_coordination_number": 3.54, "oxygen_bond_angstrom": 2.07, "share_of_its_oxygens_on_Si": 0.57, "share_of_its_oxygens_on_Hf": 0.29}, "Y": {"effective_coordination_number": 4.55, "oxygen_bond_angstrom": 2.214, "share_of_its_oxygens_on_Si": 0.5, "share_of_its_oxygens_on_Hf": 0.38}}, "Si_O_Si_bridges": 43, "oxygens_on_one_Si": 10, "O_O_bonds": 0}, "structure_from_the_learned_potentials": {"cell_angstrom": [10.5, 10.5, 28.0], "elements": "O O O O Si O O Si Si Si O O Si O O O O Si Si O O O O O Si Si O Si O O O O O Si Si Si O Si Si Si Si O O O O O O Si O O O O O O O O O O Si Si Si O O Si O O Si O O O Si O O O O O Hf O O Hf O O O O Hf O O O O O O O Hf O Hf O Hf O O Hf O O Hf Hf Hf Hf O Hf Hf O O Hf O O Hf O O O O O O Hf Hf O Hf O O O O O Hf Hf Hf O O Hf O Hf O O Hf O O O O Po O Y O Y O O O O Po", "tags": "10110100000110001001000101100101011111111000110110010101111011101001000121111222212212211111221112221112111221121212212121112112121222221221122211111111111", "positions_angstrom": [[2.467, 6.7, 10.389], [8.428, 9.501, 7.44], [1.232, 2.467, 9.635], [0.217, 8.032, 14.982], [6.46, 1.243, 5.963], [7.262, 7.014, 12.268], [7.334, 5.438, 5.68], [0.918, 10.482, 6.477], [5.293, 10.36, 8.208], [8.407, 6.592, 6.138], [3.147, 2.494, 6.046], [0.806, 6.432, 12.872], [6.521, 7.959, 11.194], [2.041, 4.934, 6.016], [6.105, 4.55, 7.93], [6.341, 0.931, 7.556], [5.049, 10.327, 9.781], [0.314, 2.493, 8.29], [7.405, 8.448, 8.135], [1.736, 9.952, 10.161], [0.814, 1.424, 7.2], [8.409, 8.034, 5.308], [5.873, 8.886, 7.746], [4.613, 5.144, 10.144], [0.693, 5.272, 6.884], [4.974, 10.261, 11.388], [5.154, 1.32, 11.842], [3.574, 0.929, 6.091], [9.287, 2.164, 8.683], [5.39, 2.776, 9.706], [3.861, 0.274, 7.567], [3.568, 9.813, 12.005], [2.281, 0.068, 5.579], [0.484, 9.466, 9.263], [1.459, 2.814, 15.572], [0.138, 5.143, 12.035], [2.711, 7.561, 14.177], [0.999, 6.588, 9.666], [9.026, 1.316, 10.052], [1.164, 7.877, 13.712], [2.01, 10.149, 11.745], [7.872, 6.982, 7.631], [10.147, 10.115, 5.529], [5.003, 0.852, 5.293], [6.23, 9.41, 11.919], [0.168, 7.968, 9.714], [0.218, 3.897, 7.549], [6.223, 2.298, 11.009], [1.771, 1.248, 11.992], [9.927, 5.966, 6.113], [1.153, 6.205, 8.112], [4.963, 7.457, 10.983], [7.592, 0.254, 5.303], [1.138, 9.161, 12.693], [3.555, 4.084, 8.057], [7.472, 1.376, 10.484], [3.73, 5.516, 12.513], [6.548, 3.333, 12.171], [0.919, 2.42, 11.249], [6.264, 4.364, 6.298], [3.885, 6.244, 11.049], [9.693, 10.366, 9.727], [0.038, 5.576, 10.47], [4.898, 4.13, 8.97], [9.826, 1.983, 11.331], [6.743, 2.852, 5.848], [3.355, 4.049, 6.431], [1.206, 3.862, 11.914], [0.94, 9.397, 7.681], [4.732, 4.597, 5.743], [8.635, 9.6, 5.83], [7.319, 8.26, 9.786], [4.583, 9.615, 20.891], [8.123, 7.834, 15.061], [6.647, 1.694, 14.615], [7.309, 4.962, 14.66], [9.786, 0.756, 17.34], [7.352, 0.869, 22.651], [2.054, 9.613, 20.685], [0.812, 2.615, 22.274], [7.352, 7.871, 22.663], [8.432, 7.894, 18.938], [7.352, 4.364, 22.657], [4.909, 4.369, 22.7], [4.633, 4.492, 17.169], [4.908, 7.863, 22.702], [4.587, 2.617, 20.886], [8.506, 4.444, 19.058], [8.552, 0.832, 19.055], [8.439, 9.782, 16.896], [3.357, 4.358, 18.968], [0.299, 9.347, 17.568], [6.057, 2.616, 22.28], [9.83, 9.615, 20.894], [9.75, 4.578, 17.361], [0.558, 1.498, 15.878], [7.139, 2.662, 18.498], [4.91, 0.868, 22.702], [7.303, 6.124, 20.702], [6.056, 9.615, 22.283], [4.505, 4.598, 14.994], [2.957, 7.82, 19.021], [5.702, 0.798, 16.14], [0.807, 6.116, 22.276], [2.148, 2.565, 18.637], [2.021, 9.784, 18.511], [0.794, 1.103, 18.608], [3.469, 7.865, 21.171], [6.051, 6.116, 22.283], [2.33, 3.013, 14.21], [0.79, 4.18, 18.619], [8.716, 7.867, 21.184], [4.104, 1.011, 15.162], [7.302, 9.617, 20.698], [7.125, 6.207, 18.552], [4.586, 6.118, 20.883], [10.164, 4.369, 22.704], [6.18, 0.847, 18.262], [2.105, 7.869, 22.649], [5.679, 2.791, 16.883], [9.832, 6.119, 20.89], [1.938, 5.965, 18.553], [7.133, 9.556, 18.5], [3.272, 0.905, 19.064], [3.472, 4.367, 21.168], [9.348, 4.585, 12.711], [6.027, 4.44, 18.699], [2.059, 2.618, 20.685], [5.82, 7.914, 18.902], [2.105, 4.362, 22.642], [4.45, 7.925, 17.406], [3.474, 0.866, 21.168], [8.72, 4.368, 21.183], [10.165, 0.867, 22.703], [9.834, 2.619, 20.89], [0.81, 9.613, 22.275], [8.708, 2.67, 17.132], [8.722, 0.867, 21.18], [2.105, 0.864, 22.639], [8.454, 6.093, 17.004], [9.541, 7.929, 16.606], [2.056, 6.122, 20.689], [10.163, 7.864, 22.707], [7.307, 2.621, 20.696], [3.189, 9.411, 17.035], [2.724, 5.431, 14.342], [3.185, 6.13, 16.964], [8.067, 3.272, 13.747], [5.856, 9.266, 16.711], [4.58, 2.52, 13.834], [2.644, 3.069, 16.747], [0.383, 4.067, 15.722], [5.726, 6.258, 16.908], [0.337, 6.502, 17.544], [6.638, 6.791, 14.34]]}, "structure_after_r2SCAN": {"cell_angstrom": [10.5, 10.5, 28.0], "elements": "O O O O Si O O Si Si Si O O Si O O O O Si Si O O O O O Si Si O Si O O O O O Si Si Si O Si Si Si Si O O O O O O Si O O O O O O O O O O Si Si Si O O Si O O Si O O O Si O O O O O Hf O O Hf O O O O Hf O O O O O O O Hf O Hf O Hf O O Hf O O Hf Hf Hf Hf O Hf Hf O O Hf O O Hf O O O O O O Hf Hf O Hf O O O O O Hf Hf Hf O O Hf O Hf O O Hf O O O O Po O Y O Y O O O O Po", "tags": "10110100000110001001000101100101011111111000110110010101111011101001000121111222212212211111221112221112111221121212212121112112121222221221122211111111111", "positions_angstrom": [[2.559, 6.77, 10.325], [8.428, 9.501, 7.44], [1.248, 2.5, 9.616], [0.572, 8.18, 14.856], [6.46, 1.243, 5.963], [7.398, 7.059, 12.186], [7.334, 5.438, 5.68], [0.918, 10.482, 6.477], [5.293, 10.36, 8.208], [8.407, 6.592, 6.138], [3.147, 2.494, 6.046], [1.004, 6.494, 12.812], [6.6, 8.016, 11.174], [2.041, 4.934, 6.016], [6.105, 4.55, 7.93], [6.341, 0.931, 7.556], [5.109, 10.372, 9.786], [0.314, 2.493, 8.29], [7.405, 8.448, 8.135], [1.852, 10.072, 10.056], [0.814, 1.424, 7.2], [8.409, 8.034, 5.308], [5.873, 8.886, 7.746], [4.692, 5.221, 10.076], [0.693, 5.272, 6.884], [5.067, 10.329, 11.394], [5.277, 1.383, 11.851], [3.574, 0.929, 6.091], [9.287, 2.164, 8.683], [5.404, 2.797, 9.726], [3.861, 0.274, 7.567], [3.642, 9.913, 11.972], [2.281, 0.068, 5.579], [0.557, 9.513, 9.267], [1.78, 3.075, 15.306], [0.255, 5.241, 12.01], [2.982, 7.74, 13.864], [1.076, 6.64, 9.648], [9.069, 1.327, 10.059], [1.401, 7.987, 13.519], [2.106, 10.255, 11.643], [7.872, 6.982, 7.631], [10.147, 10.115, 5.529], [5.003, 0.852, 5.293], [6.304, 9.452, 11.932], [0.271, 8.026, 9.754], [0.218, 3.897, 7.549], [6.323, 2.339, 10.979], [1.814, 1.326, 11.957], [9.927, 5.966, 6.113], [1.153, 6.205, 8.112], [5.044, 7.531, 10.946], [7.592, 0.254, 5.303], [1.196, 9.234, 12.497], [3.555, 4.084, 8.057], [7.514, 1.36, 10.457], [3.832, 5.535, 12.409], [6.707, 3.406, 12.097], [0.945, 2.48, 11.224], [6.264, 4.364, 6.298], [3.976, 6.317, 10.984], [9.77, 10.395, 9.76], [0.122, 5.628, 10.446], [4.898, 4.13, 8.97], [9.847, 2.048, 11.33], [6.743, 2.852, 5.848], [3.355, 4.049, 6.431], [1.233, 3.908, 11.885], [0.94, 9.397, 7.681], [4.732, 4.597, 5.743], [8.635, 9.6, 5.83], [7.383, 8.335, 9.772], [5.012, 9.95, 20.62], [8.476, 8.014, 14.838], [6.86, 1.844, 14.523], [7.547, 5.055, 14.646], [10.162, 1.039, 17.05], [7.781, 1.203, 22.38], [2.483, 9.948, 20.414], [1.241, 2.95, 22.002], [7.78, 8.206, 22.392], [8.856, 8.213, 18.646], [7.78, 4.698, 22.386], [5.337, 4.704, 22.428], [5.03, 4.801, 16.948], [5.337, 8.198, 22.431], [5.016, 2.952, 20.615], [8.912, 4.729, 18.803], [8.962, 1.166, 18.77], [8.824, 10.072, 16.629], [3.759, 4.686, 18.691], [0.7, 9.666, 17.316], [6.486, 2.95, 22.009], [10.259, 9.949, 20.623], [10.128, 4.866, 17.123], [0.873, 1.759, 15.526], [7.526, 2.952, 18.241], [5.339, 1.202, 22.431], [7.732, 6.458, 20.431], [6.484, 9.95, 22.012], [4.809, 4.897, 14.827], [3.359, 8.154, 18.753], [5.84, 1.054, 16.014], [1.236, 6.45, 22.005], [2.538, 2.885, 18.38], [2.422, 10.121, 18.241], [1.196, 1.442, 18.276], [3.898, 8.2, 20.9], [6.48, 6.451, 22.012], [2.648, 3.364, 13.96], [1.187, 4.496, 18.365], [9.145, 8.202, 20.913], [4.272, 1.349, 15.002], [7.73, 9.952, 20.427], [7.516, 6.512, 18.32], [5.015, 6.452, 20.612], [10.593, 4.704, 22.433], [6.544, 1.137, 18.1], [2.534, 8.203, 22.378], [5.972, 3.058, 16.723], [10.261, 6.454, 20.619], [2.314, 6.284, 18.306], [7.53, 9.875, 18.247], [3.677, 1.242, 18.786], [3.901, 4.701, 20.897], [9.442, 4.783, 12.702], [6.442, 4.756, 18.454], [2.487, 2.953, 20.414], [6.229, 8.222, 18.681], [2.534, 4.697, 22.371], [4.84, 8.234, 17.195], [3.903, 1.2, 20.897], [9.149, 4.702, 20.912], [10.594, 1.202, 22.431], [10.263, 2.954, 20.619], [1.239, 9.948, 22.004], [9.058, 2.974, 16.827], [9.151, 1.201, 20.909], [2.534, 1.198, 22.368], [8.818, 6.361, 16.779], [9.871, 8.206, 16.428], [2.485, 6.457, 20.418], [10.592, 8.198, 22.436], [7.736, 2.956, 20.425], [3.636, 9.767, 16.79], [2.974, 5.65, 14.275], [3.552, 6.46, 16.711], [8.288, 3.354, 13.699], [6.252, 9.554, 16.502], [4.845, 2.827, 13.673], [2.95, 3.367, 16.474], [0.737, 4.349, 15.477], [6.106, 6.58, 16.688], [0.701, 6.789, 17.334], [6.978, 6.91, 14.273]]}, "run_times": ["melt and quench of 2 cells with the learned potential PET-MAD, 64 runs (155 atoms): 2,011 to 4,575 s each on 4 vCPUs (AMD EPYC, Intel Xeon).", "r²SCAN relaxation, 128 runs (155 atoms): 317 to 1,698 s each on 16 vCPUs (AMD EPYC, Intel Xeon).", "HSE06 single point, 4 runs (155 atoms): 602 to 861 s each on 16 vCPUs (AMD EPYC)."]}